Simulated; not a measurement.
{"formula": "Be2GeSiP4", "space_group": "I-4", "property": "point defect", "of": {"defect": "As on Si's site"}, "method": {"name": "HSE06 supercell at one k-point, with the atoms held where r²SCAN left them after a search in PBEsol, and corrected for its size", "program": "VASP 6.6.1, with our DFT code for the band gap and the permittivities, and pydefect 0.10.1 for the correction", "known_error": "Twenty donors' levels were 0.13 eV from measured ones on average, but the eight deeper than 0.1 eV were 0.3 off and the worst 1.2."}, "notes": ["Charges from +1 to −1 were calculated, in a supercell of 48 atoms whose images lie 9.6 Å apart. There, at one mean-value k-point, away from Γ, VASP relaxed ten defect structures with PBEsol, and then, with r²SCAN, the best at each charge that the defect held. A relaxation stops, often at its first step in the second functional, once it is predicted to gain under 4 meV more in the first or 8 meV in the second, and that gain is counted. One that runs out of steps may have up to 50 meV left. The size correction (after Kumagai and Oba) uses a static permittivity of 10.2 to 10.6 by axis.", "Only the nearest neighbours are listed, so longer bonds may be left out."], "values": {"host_band_gap_eV": 1.58, "stable_charges": [1, 0], "transition_levels": [{"charges": "+1/0", "above_valence_band_eV": 1.51, "below_conduction_band_eV": 0.07}]}, "structure": {"cell": {"a": 5.152, "c": 10.293}, "sites": [["Be", "2a", 0, 0, 0], ["Be", "2c", 0, 0.5, 0.25], ["Ge", "2b", 0, 0, 0.5], ["Si", "2d", 0, 0.5, 0.75], ["P", "8g", 0.2306, 0.2437, 0.1274]], "relaxed_in": "r²SCAN", "starting_structure": "a calculated one from the Open Quantum Materials Database"}, "ground_state": {"method": "r²SCAN", "program": "our DFT code", "energy_above_hull_meV_per_atom": 0, "magnetic_order": "none"}, "notes_on_the_results": {"notes": ["VASP then ran HSE06 on three of the defect's structures and on the perfect cell, with the atoms held. Those are the states that were stable in r²SCAN or might become so, and the hybrid hasn't tested any other charge. The valence-band top is the perfect cell's highest level, moved by r²SCAN's step from its k-point to the true top, and the gap of 1.6 eV is HSE06's by our DFT code.", "As the Fermi level rises through the gap, the defect's charge goes from +1 to 0. (+1/0) lies 1.51 eV above the valence-band top and 0.07 eV below the conduction-band bottom. No negative state was found to be stable in the gap (though the crossing (0/−1) lies only 0.32 eV inside the conduction band).", "Counting from the valence-band top, the study from r²SCAN's energies, in the same gap, has (+1/0) at 1.41 eV.", "At a charge of +1, it has 4 P at 2.33 Å, where Si had 4 P at 2.26 Å. At a charge of 0, with one unpaired electron and 78% of the atoms' spin on four P and one As, it has 4 P at 2.37 to 2.40 Å, where Si had 4 P at 2.26 Å.", "The remaining notes are on the crystal's structure and ground state.", "At its size, the gap in r²SCAN is typically 20 to 40% too narrow, by our tests, and can be under half the real one."]}, "run_times": {"this_property": ["Our DFT code, r²SCAN single point (8 atoms, 75 k-points): 7 s on 4 vCPUs (AMD EPYC).", "Our DFT code, HSE06 single point with band energies (8 atoms, 128 k-points, bands at 2 k-points): 36 s on 16 vCPUs (AMD EPYC).", "Our DFT code, r²SCAN single point with band energies (8 atoms, 128 k-points, bands at 4 k-points): 7 s on 4 vCPUs (AMD EPYC).", "Our DFT code, r²SCAN DFPT Γ-point phonons, permittivity and Born charges with their ground state (8 atoms, 128 k-points, 432-point k-mesh for the density and further k-points of its own for the field's response): 24 s on 16 vCPUs (AMD EPYC).", "pydefect, finite-size charge corrections, 15 runs: 2 to 3 s each on 4 vCPUs, summing to 34 s.", "Its runs, timed or not, include those on the perfect crystal, and the semilocal search for the defect's structures."]}}